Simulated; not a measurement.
{"formula": "CsTeF5", "space_group": "Pnma", "property": "orbital make-up of the electronic states", "method": {"name": "r²SCAN, with Löwdin's projections of the states", "program": "our DFT code", "known_error": "In our tests on 61 crystals, our DFT code and VASP agreed within 0.05 eV on a centre and 1 point on a share nine times in ten, but another choice of orbitals often changes a share by 10 to 60% of itself, and typically moves a centre by 0.1 eV, or by 0.3 for an early metal's d and 0.7 for a metal's p."}, "notes": ["Our DFT code projects the states on free atoms' orbitals, made orthogonal by Löwdin's method, and our own script averages over energy, so counts and shares are approximate.", "A shell's centre is the mean energy of the middle 80% of its filled states, over all its element's atoms, and its marks are the means around their 10% and 90% points. Its count includes its share of the bonds, so a formally empty shell has one too.", "What a shell has below the lowest energy that is counted, as in the 2s bands of N, O and F, is left out, so its count can be short.", "Energies are from the valence-band top, and states are counted down to −12 eV, or −17 for Cs 5p and Te 5s. A shell may have gaps between its marks, so its centre is a mean and needn't be a level. Weight in a distant band can pull a mark far out, and the centre too.", "The shares of the highest filled and the lowest empty state are means over any states that are degenerate with them. Those within 0.3 eV can differ, since a flatter band nearby can outweigh that state.", "The rest of the states lies in shells that aren't named, such as most elements' outer s, or in no orbital, as between the atoms. Most metals' empty p shells aren't projected on, so their neighbours' counts and shares take in part of that weight.", "The empty d shell of Cs isn't projected on, so the other atoms' shares take in part of that weight.", "These states are calculated without spin–orbit coupling, which would split Cs 5p and Te 5p.", "The remaining notes are on the crystal's structure and ground state.", "The gap of a halide in r²SCAN is typically 25 to 35% too narrow, by our tests."], "values": {"filled_shells": {"Cs 5p": {"electrons_per_atom": 6.0, "centre_eV": -5.16, "lower_mark_eV": -5.5, "upper_mark_eV": -3.9}, "Te 5s": {"electrons_per_atom": 1.5, "centre_eV": -7.41, "lower_mark_eV": -10.0, "upper_mark_eV": -0.1}, "Te 5p": {"electrons_per_atom": 1.5, "centre_eV": -4.46, "lower_mark_eV": -5.5, "upper_mark_eV": -0.2}, "F 2p": {"electrons_per_atom": 5.6, "centre_eV": -2.93, "lower_mark_eV": -5.3, "upper_mark_eV": -1.6}}, "shares_within_0.3_eV_of_the_valence_band_top_percent": {"F 2p": 61, "Te 5s": 22, "Te 5p": 14, "the rest": 3}, "shares_within_0.3_eV_of_the_conduction_band_bottom_percent": {"Te 5p": 51, "F 2p": 21, "Te 5s": 7, "the rest": 21}, "shares_of_the_highest_filled_state_percent": {"F 2p": 61, "Te 5s": 23, "Te 5p": 15, "the rest": 2}, "shares_of_the_lowest_empty_state_percent": {"Te 5p": 50, "F 2p": 21, "Te 5s": 7, "the rest": 22}}, "structure": {"cell": {"a": 10.187, "b": 6.659, "c": 8.269}, "sites": [["Cs", "4c", 0.1693, 0.25, 0.1344], ["Te", "4c", 0.069, 0.25, 0.6381], ["F", "4c", 0.2496, 0.25, 0.6937], ["F", "8d", 0.0702, 0.0382, 0.8071], ["F", "8d", 0.136, 0.0468, 0.4809]], "relaxed_in": "r²SCAN", "starting_structure": "a calculated one from the Materials Project"}, "ground_state": {"method": "r²SCAN", "program": "our DFT code", "energy_above_hull_meV_per_atom": 0, "magnetic_order": "none"}, "notes_on_the_results": {"notes": ["The highest energy at which Cs 5p holds most of the states is −5.09 eV, with no empty range between that and the next filled states."]}, "run_times": {"this_property": ["Our DFT code, r²SCAN single point with density of states (28 atoms, 36 k-points, 378-point k-mesh for the density of states): 46 s on 16 vCPUs (AMD EPYC)."]}}